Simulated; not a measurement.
{"formula": "K3ScSi2O7", "space_group": "P6_3/mmc", "property": "Seebeck coefficient against doping and temperature", "of": {"carriers": "holes"}, "method": {"name": "Boltzmann equation at a constant relaxation time, on r²SCAN's bands with spin–orbit coupling", "program": "The DFT code and BoltzTraP2 26.3.1", "known_error": "In our only tests with gaps over 1 eV in r²SCAN, on three oxides and TiCoSb, whose gaps reach 2.2 eV, it fell short of all 14 measured coefficients, typically by a third. Our checks add no k-points between the lines that a note describes, so a value can occasionally be off by several times what they show, above all where many bands cross near an edge, as in a supercell."}, "notes": ["Each mass is that of one parabolic band with as many holes and the same conductivity or Seebeck coefficient.", "While one sign of carrier conducts, the coefficient depends on how the relaxation time changes with energy, and not on its length. The second set of values has scattering in proportion to the density of states, which in doped crystals missed measurements by more, nearly always falling short, and sometimes had the wrong sign.", "Doping only moves the Fermi level in the static crystal's bands, which is crude at 10²¹ per cm³. Phonon drag and polarons are left out, and whether the crystal can be so doped or so heated isn't calculated.", "The remaining notes are on the crystal's structure and ground state.", "The gap in r²SCAN is typically 20 to 30% too narrow, by our tests."], "caution": "Some of these results are doubtful; see the notes after them.", "structure": {"cell": {"a": 5.617, "c": 13.713}, "sites": [["K", "2b", 0, 0, 0.25], ["K", "4f", "1/3", "2/3", 0.5914], ["Sc", "2a", 0, 0, 0], ["Si", "4f", "1/3", "2/3", 0.1292], ["O", "2c", "1/3", "2/3", 0.25], ["O", "12k", 0.175, 0.35, 0.0922]], "relaxed_in": "r²SCAN", "starting_structure": "a measured one from the Crystallography Open Database"}, "values": {"net_doping_per_cm3": [1e+18, 1e+19, 1e+20, 1e+21], "seebeck_coefficient_microvolt_per_K": {"300 K": [621, 423, 225, 58], "600 K": [700, 502, 306, 134], "900 K": [766, 568, 371, 190]}, "seebeck_coefficient_with_scattering_by_density_of_states_microvolt_per_K": {"300 K": [608, 409, 211, 15], "600 K": [658, 460, 261, 63], "900 K": [701, 503, 305, 111]}, "seebeck_coefficient_by_axis_microvolt_per_K": {"a": {"300 K": [621, 422, 225, 53], "600 K": [694, 495, 298, 122], "900 K": [753, 555, 358, 175]}, "c": {"300 K": [null, null, null, null], "600 K": [null, null, null, null], "900 K": [null, null, null, null]}}, "conductivity_over_relaxation_time_1e18_per_ohm_m_s": {"300 K": [0.014, 0.14, 1.4, 11], "600 K": [0.011, 0.11, 1.1, 9.1], "900 K": [0.0089, 0.089, 0.87, 7.6]}, "conductivity_over_relaxation_time_by_axis_1e18_per_ohm_m_s": {"a": {"300 K": [0.021, 0.21, 2.1, 16], "600 K": [0.017, 0.17, 1.6, 13], "900 K": [0.012, 0.12, 1.2, 10]}, "c": {"300 K": [6.6e-05, 0.00066, 0.007, null], "600 K": [null, null, null, null], "900 K": [null, null, null, null]}}, "fermi_level_below_the_valence_band_top_eV": {"300 K": [-0.13, -0.07, -0.01, 0.12], "600 K": [-0.31, -0.19, -0.07, 0.08], "900 K": [-0.53, -0.35, -0.17, 0.04]}, "conductivity_mass_in_electron_masses": {"300 K": [2.0, 2.0, 2.0, 2.6], "600 K": [2.5, 2.5, 2.5, 3.1], "900 K": [3.2, 3.2, 3.2, 3.7]}, "seebeck_mass_in_electron_masses": {"300 K": [2.7, 2.7, 2.6, 2.0], "600 K": [2.5, 2.5, 2.5, 2.6], "900 K": [2.7, 2.7, 2.8, 2.9]}, "highest_power_factor_over_relaxation_time_1e10_W_per_m_K2_s": {"300 K": 7.7, "600 K": 16, "900 K": 27}, "doping_at_that_power_factor_per_cm3": {"300 K": 2e+20, "600 K": 8e+20, "900 K": 1e+21}, "seebeck_coefficient_at_that_power_factor_microvolt_per_K": {"300 K": 174, "600 K": 147, "900 K": 190}, "gap_of_these_bands_eV": 4.2}, "ground_state": {"method": "r²SCAN", "program": "dft", "energy_above_hull_meV_per_atom": 0, "magnetic_order": "none"}, "notes_on_the_results": {"notes": ["The bands have a gap of 4.20 eV, against a gap of 4.20 eV without spin–orbit coupling.", "The sums count the calculated bands' states within 1.2 eV of the band edges, with BoltzTraP2's limit on the Fermi function's argument (fd._FD_XMAX) set to 60. For the second set, our script finds the mean squared velocity at each energy in bins of 0.005 meV, on up to eight randomly shifted k-meshes.", "BoltzTraP2 interpolated the bands from 91 k-points that symmetry leaves distinct, and misses further points near the edges by about 2 meV. The crystal's lattice planes lie up to 13.7 Å apart, so each k-point near a band edge was put on a line of 12 across the zone, at right angles to those planes. As a check, the sums were repeated with lines of half as many, and with a Fourier series that is smoother from one line to the next, each time with other random shifts. That changes the given tables of Seebeck coefficients and conductivities by 4% or less, with a coefficient's size taken as at least 86 μV/K and at most 500. Any that it changes by over 5%, or doesn't give, is null, as is an axis's coefficient wherever its conductivity is. So is any mass or power factor that rests on one, or itself changes by over 10%, or whose best doping isn't settled.", "The values without an axis are for grains of all orientations side by side. It can conduct under 5% as well along c as it does at best, so the coefficient there is of little use.", "The highest power factor is sought among the dopings of 10¹⁷ to 10²¹ per cm³ that give the coefficient the carriers' own sign, and leave the Fermi level within 0.5 eV of the gap. At 900 K it is still rising at one of those limits."]}, "run_times": {"this_property": ["r²SCAN+SOC single point with band energies, 3 runs (26 atoms, 32 k-points): from 12 s (bands at 3 k-points) to 54 s (bands at 37 k-points) on 16 vCPUs (Intel Xeon), summing to 94 s.", "r²SCAN+SOC single point with band energies (26 atoms, 32 k-points, bands at 65 k-points): 61 s on 16 vCPUs (Intel Xeon).", "BoltzTraP2, band interpolation and Boltzmann transport, 3 runs (26 atoms, 20 bands): from 21 s (58 irreducible k-points) to 32 s (91 irreducible k-points) on 4 vCPUs (AMD EPYC), summing to 77 s.", "Together these used 46 vCPU-minutes."]}}